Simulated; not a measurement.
{"formula": "Y2In3Si", "space_group": "Pmm2", "property": "optical response and colour of a metal", "method": {"name": "r²SCAN", "program": "dft", "known_error": "In our tests on 21 metals, its reflectance near 633 nm missed the measured one by 4 percentage points in the median, but by 19 to 28 in copper, TiN and AuAl₂, and in an earlier test by 38 in VN."}, "notes": ["The spectrum is that of independent particles, without local fields or spin–orbit coupling. The free electrons' damping isn't calculated, but taken as 0.1 eV. The transitions between bands are smeared by 0.1 eV, and their lifetimes, which would smooth peaks and dips, are left out.", "A reflectance is a flat surface's at normal incidence, and the colour is that of its mirror reflection in daylight. They and ε are means over polarisations. The film is free-standing and has that mean ε, and the sunlight is AM1.5G. The sphere is far smaller than the wavelength, and a value for a range is a mean over photon energy.", "The lowest plasmon is taken as the first energy at which ε₁ rises through zero with an ε₂ under 2, or under 5 if that zero is sharp. The strongest peak of energy loss can lie far higher. Over 8 eV ε₁ often grazes zero, so the plasmon can be many eV wide, and another zero could have counted. Its energy hasn't been tested against measurement."], "structure": {"cell": {"a": 3.901, "b": 4.639, "c": 8.018}, "sites": [["Y", "1a", 0, 0, 0], ["Y", "1b", 0, 0.5, 0.4577], ["In", "1c", 0.5, 0, 0.3079], ["In", "1c", 0.5, 0, 0.6503], ["In", "1d", 0.5, 0.5, 0.8315], ["Si", "1d", 0.5, 0.5, 0.1551]], "relaxed_in": "r²SCAN", "starting_structure": "a guess, made by putting other elements into a known structure and scaling its cell"}, "values": {"unscreened_plasma_energy_of_free_electrons_eV": 3.77, "least_unscreened_plasma_energy_over_polarisations_eV": 3.58, "polarisation_of_plasmon_and_onset": "none, as they are those of the mean ε", "lowest_plasmon_eV": 13.09, "interband_onset_eV": null, "reflectance_percent": {"450 nm": 56, "550 nm": 58, "633 nm": 59, "650 nm": 59}, "permittivity_at_633_nm": {"ε1": -1.7, "ε2": 25}, "interband_ε2": {"0.5 eV": 62, "0.75 eV": 32, "1 eV": 30, "1.25 eV": 30, "1.5 eV": 31, "2 eV": 25, "3 eV": 15, "5 eV": 6.7}, "plasmonic_quality_−ε1/ε2_at_633_nm": 0.07, "colour_CIELAB": {"L*": 81, "a*": 0, "b*": 2, "C*": 2}, "sunlight_absorbed_by_an_opaque_piece_percent": 41, "daylight_through_a_10_nm_film_percent": 20, "width_of_hyperbolic_range_eV": 0.0, "absorption_of_a_small_sphere_in_water_um2_per_um3": {"400 to 700 nm": 14, "700 to 1350 nm": 4.5}, "mean_interband_ε2_from_800_to_2500_nm": 34}, "ground_state": {"method": "r²SCAN", "program": "dft", "energy_above_hull_meV_per_atom": 197, "magnetic_order": "none"}, "notes_on_the_results": {"notes": ["The free electrons' plasma energy is 3.77 eV (3.8 along a, 4.0 along b and 3.6 along c). The mean ε₁ first rises through zero at 0.90 eV, but with an ε₂ of 31 that is too damped to count as a plasmon. The lowest zero that is sharp, or has little loss, is the plasmon at 13.09 eV.", "The mean ε₂ of the transitions between bands is already over 1 at 0.3 eV, the lowest energy that is looked at, so no onset is given. A clear window, in which it stays under 1 just above the plasmon, is looked for only where the plasmon lies under 5 eV.", "At 633 nm, by axis, ε is −3.7 + 26i along a, −1.7 + 25i along b and 0.31 + 25i along c. Depending on the polarisation, it reflects 60% along a, 58% along b and 57% along c, a contrast of 3 points.", "The absorption of a small sphere of it in water has no strong, clear peak between 0.5 and 5 eV, but rises to 62 μm² per μm³ by 5 eV. The sphere's plasmon needs ε₁ near −3.5 and a small ε₂.", "From 4.98 eV to 5.51 eV, ε₁ is negative for one polarisation and positive for another, and that is the widest of several such stretches. But to count as hyperbolic it has to be larger in size than ε₂ in both, and no such range is 0.05 eV wide. Within that stretch it comes nearest at 5.16 eV, where ε is 0.49 + 6.6i along a, −6.8 + 6.4i along b and −6.6 + 6.4i along c."]}, "run_times": {"this_property": ["r²SCAN single point with independent-particle optics (6 atoms, 392 k-points, 196-point k-mesh for the optics, 85 bands, k·p interpolation between the k-points): 57 s on 4 vCPUs (AMD EPYC)."]}}